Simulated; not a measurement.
{"formula": "Hf2MoZn", "space_group": "P4/mmm", "property": "Bader charges", "method": {"name": "r²SCAN, with Bader's analysis of the density", "program": "our DFT code", "known_error": "In our tests on over 100 crystals, our DFT code's and VASP's mean charges of an element differed by 0.01 e in the median, and by about 0.3 e at most, in perchlorates, where our DFT code's match a calculation with all the electrons."}, "notes": ["A Bader charge is not an oxidation state: in a salt it's usually smaller, and in an alloy it also counts how the atoms share the space.", "Our own script averages the atoms' charges, and gives any maximum of the density on a bond between two like atoms of a non-metal or metalloid to those atoms.", "Electrons between the atoms, as in an electride, count as an atom's unless the density has a maximum there.", "The values leave out spin–orbit coupling."], "caution": "The crystal's structure or ground state is in some doubt; see the notes after the results.", "values": {"mean_charges_e": {"Hf": 1.11, "Mo": -1.21, "Zn": -1.01}, "mean_basin_volumes_Å3": {"Hf": 15.5, "Mo": 22.4, "Zn": 18.3}}, "structure": {"cell": {"a": 4.568, "c": 3.439}, "sites": [["Hf", "2e", 0, 0.5, 0.5], ["Mo", "1a", 0, 0, 0], ["Zn", "1c", 0.5, 0.5, 0]], "relaxed_in": "r²SCAN", "starting_structure": "a calculated one from the Alexandria database"}, "ground_state": {"method": "r²SCAN", "program": "our DFT code", "energy_above_hull_meV_per_atom": 55, "magnetic_order": "none"}, "notes_on_the_results": {"notes": ["The remaining notes are on the crystal's structure and ground state.", "Another structure of this formula, one from OQMD in space group P4/mmm too but with its atoms arranged differently, lies 49 meV per atom below the crystal."]}, "run_times": {"this_property": ["Our DFT code, r²SCAN single point with Bader charges (4 atoms, 2,904 k-points): 30 s on 4 vCPUs (Intel Xeon)."]}}